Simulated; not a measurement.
{"material": "amorphous Ge₂₆Sb₂₁Se₃₀Te₂₃", "family": "selector and phase-change alloys", "design": {"base": "Te", "second": "Ge", "second_percent": 26, "third": "Se", "third_percent": 30, "fourth": "Sb", "fourth_percent": 21}, "nominal_atomic_percent": {"Ge": 26.0, "Sb": 21.0, "Se": 30.0, "Te": 23.0}, "method": "One cell of this glass, which learned potentials quenched from the melt and DFT then relaxed. One cell's values scatter about the glass's. The melts were cooled under a load, which was chosen to bring six trial glasses near their measured densities. So fast a quench leaves more disorder than a real glass has, and the composition may really crystallise or unmix. VASP then calculated the cells in r²SCAN+rVV10 at one k-point, without spin. A cell counts as relaxed if no force is over 0.15 eV/Å. A learned potential proposes how the ions follow a strain or a field, and directions in which it slides are pinned. That can leave one cell's modulus a fifth too high. The moduli are Voigt's averages, an upper bound. Neighbours are counted within 0.4 Å of the sum of their covalent radii but not across four-membered rings, and their means are over the atoms. The mean bond length averages each kind of bond's median. The formation energy is from the elements' crystals and molecules, whose runs had their own cutoff and k-meshes, with no correction. The electrons' responses are plain r²SCAN's. The spectrum is of independent electrons on a finer mesh, with the empty bands raised by HSE06's shift. Tauc's line is fitted where α is 100,000 to 400,000 per cm. The index is at 1550 nm, from that spectrum alone. The index leaves out the defects' absorption, below the Tauc gap or under 0.25 eV in r²SCAN. A nearly gapless cell's index can be a fifth from the others'.", "check_against_measurements": {"summary": "Against measurements on chalcogenide films and glasses, this method's mean error, and its root-mean-square error in a change, were: density 3% low and 4% (32 cases, and 1 with no value); Young's modulus 14% low and 20% (32 cases); index 7% high and 11% (18 cases); dielectric constant κ 4% high and 24% (8 cases, and 2 with no value); Tauc gap 22% low and 29% (27 cases). Over amorphous materials of all sorts, they were 1% high and 2% for 50 bond lengths, and 1% high and 13% for 53 coordination numbers. Between like materials the Tauc gap did no better than predicting no change. There were too few cases to judge dielectric constant κ. No formation energy or thermal conductivity was compared.", "properties": {"density": {"bar": "met", "least_change_taken_as_resolved": "10%"}, "Young's modulus": {"bar": "missed, with an error in a change of 20%, against a bar of 13% and 44% for predicting no change", "least_change_taken_as_resolved": "22%"}, "refractive index": {"bar": "missed, with an error in a change of 11%, against a bar of 3.5% and 22% for predicting no change", "least_change_taken_as_resolved": "13%"}, "mean bond length": {"bar": "missed, with an error in a change of 2.7% among films, against a bar of 2% and 22% for predicting no change", "least_change_taken_as_resolved": "4%"}, "mean coordination number": {"bar": "missed, with an error in a change of 13% (15% among films), against a bar of 10% and 69% for predicting no change", "least_change_taken_as_resolved": "17%"}}, "failed": {"Tauc gap, between like materials": "an error in a change of 29%, against a bar of 9% and 24% for predicting no change"}}, "atoms_in_the_cell": {"Ge": 25, "Sb": 20, "Se": 29, "Te": 22}, "density_g_per_cm3": 5.453, "youngs_modulus_gpa": 30.033, "mean_coordination": 2.833, "mean_bond_length_angstrom": 2.685, "formation_energy_ev_per_atom": -0.064, "refractive_index": 4.573, "tauc_gap_ev": 0.604, "bulk_modulus_gpa": 22.234, "shear_modulus_gpa": 11.779, "hse06_gap_between_levels_at_gamma_ev": 0.709, "failures": ["It gave no response to a field. Its ε∞ was very uneven or far too large, as a level in the gap can make it, and is left out."], "structure_from_the_learned_potential": {"cubic_cell_side_angstrom": 14.177, "positions_angstrom": {"Ge": [[0.163, 11.435, 13.572], [6.564, 3.769, 9.413], [5.415, 11.159, 6.358], [8.575, 10.531, 8.58], [2.063, 8.161, 7.236], [13.811, 4.538, 1.646], [3.993, 9.778, 0.277], [4.362, 0.753, 2.163], [4.829, 3.788, 1.23], [1.146, 3.662, 10.229], [0.151, 9.354, 4.047], [3.637, 12.177, 13.743], [13.574, 12.936, 7.45], [11.37, 13.791, 12.66], [3.651, 9.45, 4.413], [12.653, 7.445, 4.276], [5.675, 7.109, 7.961], [9.208, 11.984, 6.581], [0.741, 2.551, 7.936], [9.911, 5.957, 7.344], [12.497, 10.239, 0.733], [6.536, 7.04, 4.549], [1.561, 4.867, 3.13], [9.696, 10.075, 12.371], [3.645, 6.66, 11.794]], "Sb": [[8.869, 3.867, 5.805], [3.047, 13.337, 3.894], [13.441, 3.144, 13.372], [7.024, 13.378, 11.811], [3.638, 6.19, 1.987], [4.823, 1.035, 12.194], [10.607, 2.392, 1.878], [9.494, 3.154, 11.737], [13.4, 6.586, 8.655], [11.526, 12.867, 3.879], [7.284, 0.033, 9.053], [7.022, 13.573, 3.999], [10.603, 6.652, 2.062], [12.535, 2.554, 6.611], [12.614, 10.639, 9.716], [11.666, 6.438, 10.924], [6.153, 6.911, 12.608], [8.289, 9.575, 1.546], [3.084, 9.245, 10.946], [7.25, 8.103, 10.138]], "Se": [[6.137, 8.383, 2.625], [14.132, 5.327, 11.596], [3.809, 12.787, 11.428], [6.104, 2.267, 2.744], [7.531, 8.01, 6.473], [10.609, 4.228, 0.103], [4.463, 11.418, 3.011], [2.527, 3.649, 6.762], [1.993, 8.725, 2.65], [13.552, 11.378, 2.811], [11.989, 9.047, 11.84], [8.686, 2.407, 9.301], [11.53, 4.412, 8.479], [0.687, 8.869, 9.338], [7.609, 11.135, 4.892], [12.272, 3.723, 3.351], [9.027, 6.258, 9.624], [2.898, 2.276, 1.07], [11.326, 11.187, 5.819], [1.595, 13.118, 0.412], [6.326, 11.513, 8.706], [10.072, 8.977, 3.283], [10.504, 11.585, 0.084], [2.463, 5.742, 13.715], [5.499, 9.651, 12.365], [9.184, 7.65, 0.032], [5.434, 13.545, 0.506], [4.168, 9.098, 8.156], [1.52, 10.299, 5.847]], "Te": [[6.175, 3.832, 13.146], [4.159, 6.328, 5.197], [12.66, 0.682, 0.799], [0.388, 5.911, 5.239], [11.555, 0.425, 8.216], [3.31, 5.087, 9.71], [9.164, 0.363, 5.626], [9.953, 12.094, 10.361], [8.018, 5.162, 3.478], [1.513, 9.183, 13.346], [8.879, 0.841, 13.277], [12.027, 1.987, 11.077], [14.057, 12.546, 11.197], [1.58, 0.143, 8.26], [13.265, 7.032, 1.024], [6.285, 3.718, 6.711], [4.984, 14.027, 5.941], [2.366, 2.703, 4.347], [4.881, 1.584, 9.337], [1.473, 1.816, 12.001], [13.681, 0.097, 5.052], [11.623, 8.037, 6.903]]}}, "structure_relaxed_by_dft": {"cubic_cell_side_angstrom": 14.173, "positions_angstrom": {"Ge": [[0.264, 11.489, 13.545], [6.724, 3.799, 9.484], [5.266, 11.218, 6.365], [8.535, 10.524, 8.6], [1.908, 8.03, 7.348], [13.76, 4.505, 1.632], [4.147, 9.826, 0.32], [4.277, 0.834, 2.234], [4.991, 3.85, 1.331], [1.116, 3.801, 10.273], [0.042, 9.342, 4.101], [3.765, 12.241, 13.779], [13.556, 12.915, 7.499], [11.402, 13.643, 12.707], [3.527, 9.462, 4.505], [12.536, 7.434, 4.303], [5.582, 6.987, 7.982], [9.125, 12.046, 6.604], [0.751, 2.629, 7.976], [9.4, 6.519, 6.978], [12.582, 10.203, 0.633], [6.568, 6.917, 4.333], [1.556, 4.8, 3.086], [9.745, 9.961, 12.241], [3.7, 6.798, 11.734]], "Sb": [[9.032, 4.02, 5.815], [2.925, 13.396, 3.948], [13.371, 3.103, 13.41], [6.758, 13.333, 11.807], [3.652, 6.238, 2.033], [4.975, 1.358, 12.39], [10.488, 2.358, 1.753], [9.596, 2.98, 11.691], [13.134, 6.216, 8.535], [11.422, 12.752, 3.795], [7.051, 14.158, 9.025], [6.906, 13.581, 4.059], [10.612, 6.646, 2.063], [12.545, 2.625, 6.628], [12.906, 10.521, 9.663], [11.668, 6.458, 11.0], [6.264, 7.017, 12.467], [8.308, 9.559, 1.355], [3.085, 9.425, 10.919], [7.241, 8.129, 9.95]], "Se": [[6.124, 8.396, 2.535], [14.022, 5.368, 11.824], [3.963, 12.876, 11.451], [5.963, 2.328, 3.047], [7.478, 7.995, 6.36], [10.715, 4.236, 0.012], [4.368, 11.476, 3.113], [2.555, 3.666, 6.735], [1.895, 8.719, 2.719], [13.532, 11.349, 2.772], [12.159, 9.005, 11.85], [8.707, 2.225, 9.302], [11.378, 4.301, 8.413], [0.804, 8.638, 9.625], [7.487, 11.136, 4.942], [12.219, 3.646, 3.292], [8.993, 6.258, 9.353], [3.027, 2.403, 0.968], [11.227, 11.141, 5.811], [1.683, 13.18, 0.387], [6.203, 11.435, 8.73], [10.05, 9.007, 3.191], [10.483, 11.458, 0.064], [2.637, 5.707, 13.586], [5.765, 9.67, 12.555], [9.225, 7.577, 14.124], [5.509, 13.614, 0.656], [4.093, 8.983, 8.111], [1.37, 10.249, 5.974]], "Te": [[6.51, 3.757, 13.26], [4.198, 6.226, 5.029], [12.616, 0.608, 0.872], [0.308, 5.876, 5.186], [11.557, 0.488, 8.299], [3.284, 5.22, 9.646], [9.176, 0.387, 5.504], [10.032, 11.98, 10.351], [8.031, 4.995, 3.33], [1.642, 9.227, 13.367], [9.024, 0.727, 13.316], [12.176, 1.804, 10.978], [0.125, 12.482, 11.095], [1.58, 0.176, 8.189], [13.269, 7.028, 1.013], [6.466, 3.775, 6.759], [4.849, 14.085, 6.005], [2.13, 2.622, 4.433], [4.815, 1.757, 9.476], [1.504, 1.927, 12.023], [13.524, 14.168, 5.08], [11.662, 8.11, 6.983]]}}, "run_times": ["melt and quench on a learned NEP in LAMMPS, and an anneal on PET-MAD-S 1.6, 6 runs (96 to 104 atoms): 726 to 1,140 s each on 4 vCPUs (AMD EPYC, Intel Xeon).", "r²SCAN+rVV10 relaxation in VASP, 6 runs (96 to 104 atoms): 702 to 1,949 s each on 16 vCPUs (AMD EPYC).", "r²SCAN response to a field in VASP, 4 runs (96 to 104 atoms): 3,192 to 9,360 s each on 16 vCPUs (AMD EPYC).", "r²SCAN+rVV10 force constants in VASP, 4 runs (96 to 104 atoms): 483 to 984 s each on 16 vCPUs (AMD EPYC, Intel Xeon).", "r²SCAN+rVV10 elastic constants in VASP, 6 runs (96 to 104 atoms): 735 to 1,640 s each on 16 vCPUs (AMD EPYC).", "HSE06 levels in VASP, 4 runs (96 to 104 atoms): 173 to 304 s each on 16 vCPUs (AMD EPYC).", "r²SCAN optical spectrum in VASP, 4 runs (96 to 104 atoms): 511 to 1,093 s each on 16 vCPUs (AMD EPYC)."]}